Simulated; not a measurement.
{"formula": "BaAs", "space_group": "P-6m2", "property": "spin–orbit splittings at the band edges", "method": {"name": "r²SCAN with spin–orbit coupling", "program": "dft", "known_error": "In our tests on 11 semiconductors with no atom heavier than tellurium, r²SCAN's split-off energies were typically 5% under the measured ones (in Carrier and Wei, arXiv:cond-mat/0403409), while its gaps are usually too narrow, and its spin splittings have had only one test against measurement (Sakano et al., arXiv:1205.3005)."}, "notes": ["The bands, and so the gap, were made self-consistent with spin–orbit coupling, with no atom moved."], "caution": "The crystal's structure or ground state is in some doubt; see the notes after the results.", "structure": {"cell": {"a": 5.155, "c": 6.227}, "sites": [["Ba", "1a", 0, 0, 0], ["Ba", "1d", "1/3", "2/3", 0.5], ["As", "2i", "2/3", "1/3", 0.2093]], "relaxed_in": "r²SCAN+rVV10", "starting_structure": "a calculated one from the Alexandria database"}, "values": {"r²SCAN_gap_without_the_coupling_eV": 0.51, "r²SCAN_gap_with_the_coupling_eV": 0.51, "valence_top_at": "H", "conduction_bottom_at": "A", "valence_spin_splitting_meV": 14, "conduction_spin_splitting_meV": 0, "conduction_spin_splitting_coefficient_α_eV_Å": "under 0.05"}, "ground_state": {"method": "r²SCAN+rVV10", "program": "dft", "energy_above_hull_meV_per_atom": 49, "magnetic_order": "none"}, "notes_on_the_results": {"notes": ["Without the coupling, neither edge is a threefold level that lies clear of the other bands, so no split-off energy is given.", "Spins at the valence edge: the band's two branches lie 14 meV apart, with their spins along [0 0 1]. The edge is a valley away from the k-points at which time reversal makes them meet, so it has no linear coefficient.", "Spins at the conduction edge: the band's two branches lie within 1 meV of each other. Near A they have no splitting that is linear in k, or one with a coefficient under 0.05 eV Å.", "The remaining notes are on the crystal's structure and ground state.", "Another structure of this formula, one built by analogy with a form of SrAs, in space group P-62m, lies 48 meV per atom below the crystal.", "In r²SCAN+rVV10, a gap as narrow as this crystal's is often half the real one, or less."]}, "run_times": {"this_property": ["r²SCAN single point, 2 runs (4 atoms): 9 s (294 k-points) and 10 s (100 k-points) on 4 vCPUs (Intel Xeon).", "r²SCAN single point with band energies, 3 runs (4 atoms, 180 k-points): from 12 s (bands at 10 k-points) to 20 s (bands at 105 k-points) on 4 vCPUs (Intel Xeon), summing to 48 s.", "r²SCAN+SOC single point with band energies (4 atoms, 135 k-points, with a search for the band edges over many further k-points): 10 s on 16 vCPUs (Intel Xeon).", "Together these used 7.1 vCPU-minutes."]}}